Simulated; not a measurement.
{"formula": "Ba4SrU3O12", "space_group": "C2", "property": "magnetic ground state among collinear orders", "method": {"name": "r²SCAN+U (U = 1 eV on uranium)", "program": "dft", "known_error": "On oxides and halides of Ce and uranium we have tested it on only two measured magnets, which are too few to give its error."}, "notes": ["The moments are spins alone, and a site's is that within a sphere whose radius is about 0.4 of its atom's shortest bond.", "A label such as U2 counts that element's sites, in the structure's order.", "The values with spin–orbit coupling rest on a further run, with no atom moved and the spins started along c. All the others leave it out. A small change in an actinide's spin doesn't show that the coupling matters little.", "The moments on uranium are the spins alone, without the orbital moment, which opposes the spin and is usually as large or larger. The real moments on uranium, and their order, may be quite different, or they may vanish.", "In our tests on UO₂, CeO₂ and CeF₃, the gap in r²SCAN+U was about 1 to 3 eV too narrow (against the measured gaps in Chen and Kaltsoyannis, J. Phys. Chem. C 126, 11426, 2022; Lukens et al., Chemical Science, 2023; and Itoh et al., Journal of Luminescence, 2009).", "With spin–orbit coupling a gap in r²SCAN+U is usually too narrow, so it needn't be nearer the real one than the gap without.", "With a U, an order of the f orbitals can distort a crystal far more than it really does."], "caution": "Some of these results are doubtful; see the notes after them.", "structure": {"cell": {"a": 8.794, "b": 12.624, "c": 7.665, "beta": 124.94}, "sites": [["Ba", "2a", 0, 0, 0], ["Ba", "2a", 0, 0.4988, 0], ["Ba", "4c", 0.2463, 0.2377, 0.4882], ["Sr", "2b", 0, 0.4958, 0.5], ["U", "2b", 0, 0.9995, 0.5], ["U", "4c", 0.249, 0.7501, 0.9998], ["O", "2a", 0, 0.2105, 0], ["O", "2a", 0, 0.7895, 0], ["O", "4c", 0.0896, 0.3618, 0.7701], ["O", "4c", 0.0935, 0.638, 0.7662], ["O", "4c", 0.1717, 0.1311, 0.7554], ["O", "4c", 0.1739, 0.8697, 0.7569], ["O", "4c", 0.1932, 0.0145, 0.4217]], "relaxed_in": "r²SCAN+U (U = 1 eV on uranium)", "starting_structure": "a calculated one from the Alexandria database"}, "values": {"magnetic_order": "ferromagnetic", "kind_of_order_is_decided_in_this_method": false, "net_moment_μB_per_formula_unit": 4.0, "magnetisation_T": 0.13, "site_moments_μB": {"U2": 0.88, "U1": 1.55, "O6": -0.03, "O5": -0.03, "O2": -0.03, "O1": -0.03, "O4": -0.04, "O3": -0.04, "O7": -0.05}, "with_spin_orbit": {"sizes_of_spin_moments_μB": {"U": {"from": 0.82, "to": 1.45}}, "net_spin_moment_μB_per_formula_unit": 3.78}, "without_it_on_the_same_k_points": {"sizes_of_spin_moments_μB": {"U": {"from": 0.88, "to": 1.55}}, "net_spin_moment_μB_per_formula_unit": 4.0}, "list_of_orders_from_another_structure_or_filling": [{"order": "parallel spins", "energy_meV_per_magnetic_atom": 0}, {"order": "spins opposed in 1/3 of the U–U pairs at 4.45 Å and 2/3 at 6.30 Å", "energy_meV_per_magnetic_atom": 9.8}, {"order": "spins opposed in 2/3 of the U–U pairs at 4.45 Å and 2/3 at 6.30 Å", "energy_meV_per_magnetic_atom": 15.3}, {"order": "spins opposed in half of the U–U pairs at 4.45 Å and half at 6.30 Å", "energy_meV_per_magnetic_atom": 28}, {"order": "spins opposed in all of the U–U pairs at 4.45 Å and none at 6.30 Å", "energy_meV_per_magnetic_atom": 88}]}, "ground_state": {"method": "r²SCAN+U", "program": "dft", "energy_above_hull_meV_per_atom": 0}, "notes_on_the_results": {"notes": ["By their coarse meshes of k-points, the list's energies can be several meV off.", "The runs in the list of orders had another structure, spin state or filling of the orbitals than the ground state, so their energies don't measure the coupling of its spins.", "The crystal's relaxation began in space group Im-3m with 20 atoms in the primitive cell, and didn't keep that symmetry.", "The magnetic order is undecided, since the lowest states are too close to rank with confidence. One of them has opposed spins and no net moment, and the values are for another. The pairs that O bridges at over 140° are U–O–U at 4.38 to 4.46 Å (154 to 160°).", "This is the lowest state found from seven collinear starts. The list's distances and energies, per U, are from rougher runs with fewer k-points, on the structure to which parallel spins first relaxed. With the two compared states relaxed and with the full k-points, the best other state (spins opposed in 2/3 of the pairs at 4.45 Å and half at 6.30 Å) lies 0.2 meV per U higher. The gap depends on the order: in r²SCAN+U and on the same k-points, another state, with opposed spins and no net moment, has a gap that is 0.24 eV wider. The list leaves out further states, from +30 up. In the list, the states at 0, +9.8, +15.3 and +88 are metals.", "Parallel spins gain 312 meV per U by a distortion that changes the crystal's symmetry, to which an opposed order led, and the comparison allows for that. Much of that gain may come from another filling of the f orbitals, and not from the atoms' moves.", "The electrons with a U may settle in several states, and this is the lowest that a search found in this cell. The orbitals with a U have less symmetry than the starting structure, and the atoms were free to follow."]}}